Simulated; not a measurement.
{"material": "amorphous Ti₀.₉Er₀.₁O₁.₉₅ on Si", "family": "amorphous insulators on silicon, germanium and other cubic channels", "design": {"channel": "Si", "host": "Ti", "guest": "Er", "share": 0.1, "nitrogen": 0}, "what": "one cell of amorphous Ti₀.₉Er₀.₁O₁.₉₅", "formula": "Er4Ti32O70", "method": "Quenched from the melt with the learned potential PET-MAD, which also gave the vibrations, and relaxed with its cell in r²SCAN (our DFT code). The gap with vibrations is from one snapshot, so its difference from the gap at rest is noisy. A gap is at Γ. It passes over one filled level for every 20 anions, and up to as many empty ones that are spread over fewer than ten atoms. Our DFT code is version 0.2.0, and VASP is version 6.6.1, in our patched build r10. PET-MAD gives forces in two ways, as the gradient of its energy and by a quicker direct prediction, which needn't agree with it. This cell was quenched with the gradient, and the glasses in the method's own check against measurements with the direct forces. The optical permittivity is from r²SCAN in VASP.", "check_against_measurements": {"summary": "This method failed its check, against internal photoemission from one group on 12 channels and photoemission from seven groups on silicon. Between channels, a change in the insulator's conduction edge over the channel's valence edge was 0.68 eV off (root mean square), where 0.5 was allowed and predicting no change gives 0.70. A change of insulator was 0.69 eV off for electrons, against 0.64, and 0.87 for holes, against 0.92. Without silica, both were about twice as far off as predicting no change. Against internal photoemission, the conduction edges of insulators other than silica lay 0.5 eV too low on silicon, on average, and 0.5 eV too high on germanium. Barriers for holes were 0.7 eV too high on average, and Al₂O₃'s and HfO₂'s on silicon 0.9 to 2.3 eV too high. Nine of the alloy channels weren't compared, SiGe among them. The channel's gap, which the barrier for electrons subtracts, is unchecked, as are the density, the permittivity and the bonds.", "properties": {}}, "known_limit": "Where our DFT code holds a lanthanide's 4f shell in the core, it uses pslibrary's PAW files with an added f projector. That projector was set by agreement with VASP, so a repeat in VASP isn't wholly independent.", "caveats": ["The learned potential treated Er as Y. DFT has Er with its 4f shell in the core, so the edges leave out any 4f levels.", "By our own rule, a cell is partly crystallised if its cations' strongest Bragg peak is over half a perfect crystal's. Glassy ones have 0.15 to 0.4 of it, and some lie between.", "The hybrid's gaps of these glasses can miss those of real films by about 2 eV either way. Silica's is 9.9 eV against a measured 8.9 (Afanas'ev and Stesmans, 2000)."], "quench_ps": 13.8, "partly_crystallised": false, "density_g_cm3": 3.771, "optical_permittivity_zz": 4.456, "gap_ev": {"r2scan": 3.351, "hse06": 4.543, "dielectric_dependent_pbe0": 5.067, "dielectric_dependent_pbe0_with_vibrations": 4.918}, "cations": {"Er": {"anions_around": 6.5, "median_bond_angstrom": 2.285}, "Ti": {"anions_around": 5.219, "median_bond_angstrom": 1.914}}, "largest_force_left_ev_angstrom": 0.057, "structure_from_learned_potential": {"lattice_angstrom": [[11.394, 0.0, 0.0], [0.0, 11.394, 0.0], [0.0, 0.0, 11.394]], "sites_fractional": [["Ti", 0.8035, 0.0947, 0.8711], ["O", 0.6615, 0.0826, 0.9444], ["O", 0.3144, 0.5767, 0.6478], ["Ti", 0.0757, 0.2881, 0.6654], ["O", 0.6327, 0.1653, 0.551], ["O", 0.8558, 0.555, 0.3181], ["O", 0.0129, 0.5194, 0.5139], ["Ti", 0.6348, 0.4702, 0.6437], ["O", 0.6569, 0.7193, 0.3853], ["O", 0.6068, 0.5621, 0.2288], ["O", 0.9241, 0.7319, 0.9091], ["O", 0.6768, 0.9475, 0.4578], ["O", 0.0637, 0.8673, 0.8106], ["O", 0.9244, 0.3143, 0.6501], ["Ti", 0.3747, 0.0188, 0.32], ["Er", 0.6221, 0.8169, 0.5832], ["Ti", 0.1669, 0.5523, 0.545], ["O", 0.9166, 0.7398, 0.4663], ["Ti", 0.6039, 0.2176, 0.2086], ["Ti", 0.489, 0.102, 0.6445], ["O", 0.3115, 0.5714, 0.1049], ["Ti", 0.7921, 0.6942, 0.8139], ["Ti", 0.9548, 0.9144, 0.9354], ["O", 0.8327, 0.8829, 0.2929], ["O", 0.5038, 0.4662, 0.7485], ["O", 0.2516, 0.4853, 0.4302], ["O", 0.073, 0.7007, 0.6343], ["Ti", 0.2608, 0.5371, 0.9593], ["O", 0.9914, 0.906, 0.0967], ["O", 0.1904, 0.7097, 0.4533], ["O", 0.5803, 0.2647, 0.0572], ["O", 0.2723, 0.9335, 0.4276], ["Ti", 0.2919, 0.0693, 0.029], ["Ti", 0.5184, 0.1465, 0.9424], ["O", 0.0603, 0.8865, 0.3533], ["Ti", 0.6779, 0.6394, 0.0901], ["O", 0.8076, 0.1152, 0.7112], ["O", 0.7959, 0.2709, 0.9396], ["O", 0.5485, 0.4536, 0.5071], ["Ti", 0.3902, 0.6988, 0.7237], ["Er", 0.149, 0.2182, 0.2411], ["O", 0.3473, 0.2127, 0.9727], ["Er", 0.6877, 0.4554, 0.3714], ["Ti", 0.3399, 0.7805, 0.4231], ["Ti", 0.9648, 0.951, 0.2442], ["Ti", 0.6153, 0.0758, 0.4162], ["O", 0.1081, 0.1776, 0.5537], ["Ti", 0.0705, 0.8135, 0.4949], ["O", 0.922, 0.5931, 0.7462], ["O", 0.2708, 0.1606, 0.39], ["Ti", 0.197, 0.2864, 0.9423], ["Ti", 0.8078, 0.7297, 0.3273], ["Ti", 0.2197, 0.0661, 0.5265], ["O", 0.1727, 0.419, 0.65], ["Ti", 0.8562, 0.2307, 0.2996], ["O", 0.1511, 0.1822, 0.0575], ["O", 0.3757, 0.2973, 0.6111], ["O", 0.8142, 0.285, 0.4394], ["O", 0.6928, 0.3338, 0.6872], ["O", 0.7247, 0.1265, 0.2903], ["O", 0.8493, 0.4857, 0.0755], ["O", 0.1192, 0.9404, 0.5922], ["O", 0.2192, 0.0056, 0.9008], ["O", 0.2999, 0.8259, 0.754], ["O", 0.4269, 0.7634, 0.5492], ["O", 0.5473, 0.7017, 0.7285], ["O", 0.5439, 0.9666, 0.6748], ["O", 0.4447, 0.8588, 0.317], ["O", 0.097, 0.558, 0.2256], ["Ti", 0.7347, 0.3696, 0.034], ["O", 0.7983, 0.7047, 0.1651], ["O", 0.547, 0.3163, 0.3157], ["O", 0.1184, 0.2417, 0.8105], ["O", 0.8099, 0.9237, 0.875], ["O", 0.4546, 0.0717, 0.4689], ["O", 0.2741, 0.0444, 0.195], ["O", 0.5599, 0.7474, 0.1276], ["O", 0.4407, 0.0204, 0.0063], ["O", 0.671, 0.7011, 0.9328], ["O", 0.7499, 0.3227, 0.2017], ["O", 0.1604, 0.6355, 0.8837], ["O", 0.9818, 0.3396, 0.2491], ["O", 0.1527, 0.4235, 0.0106], ["O", 0.2777, 0.3696, 0.2477], ["Ti", 0.5661, 0.5807, 0.8654], ["Ti", 0.7861, 0.2349, 0.6122], ["O", 0.3038, 0.0585, 0.6609], ["O", 0.7876, 0.7575, 0.6709], ["O", 0.9742, 0.1138, 0.2785], ["O", 0.5005, 0.1748, 0.7863], ["Ti", 0.204, 0.9457, 0.757], ["O", 0.5115, 0.0902, 0.2576], ["Ti", 0.2524, 0.5269, 0.2501], ["Ti", 0.9499, 0.492, 0.2053], ["Ti", 0.526, 0.7027, 0.2707], ["Er", 0.3867, 0.3343, 0.4229], ["O", 0.6211, 0.4945, 0.9951], ["O", 0.7621, 0.5381, 0.547], ["O", 0.952, 0.074, 0.9286], ["O", 0.3044, 0.4044, 0.8583], ["Ti", 0.045, 0.6992, 0.801], ["O", 0.3771, 0.6451, 0.318], ["O", 0.7053, 0.5533, 0.7773], ["Ti", 0.3485, 0.4185, 0.705], ["Ti", 0.9028, 0.6123, 0.5824], ["O", 0.4012, 0.6235, 0.8766]]}, "structure_after_r2scan": {"lattice_angstrom": [[11.218, 0.078, -0.228], [0.078, 11.423, -0.103], [-0.228, -0.103, 11.418]], "sites_fractional": [["Ti", 0.8017, 0.097, 0.8744], ["O", 0.6656, 0.0787, 0.9552], ["O", 0.3134, 0.5803, 0.6479], ["Ti", 0.0783, 0.2915, 0.6593], ["O", 0.6317, 0.164, 0.5499], ["O", 0.8508, 0.551, 0.3289], ["O", 0.0106, 0.5193, 0.5127], ["Ti", 0.634, 0.4716, 0.6414], ["O", 0.6507, 0.7237, 0.3845], ["O", 0.6114, 0.5548, 0.2299], ["O", 0.9323, 0.7351, 0.907], ["O", 0.6926, 0.9434, 0.4722], ["O", 0.0623, 0.8726, 0.8047], ["O", 0.9244, 0.3193, 0.6531], ["Ti", 0.3747, 0.0125, 0.3184], ["Er", 0.6201, 0.8157, 0.5831], ["Ti", 0.1674, 0.5558, 0.5422], ["O", 0.9108, 0.7434, 0.4676], ["Ti", 0.6023, 0.2117, 0.2156], ["Ti", 0.4923, 0.098, 0.6443], ["O", 0.3139, 0.5674, 0.1071], ["Ti", 0.796, 0.6907, 0.8132], ["Ti", 0.957, 0.9169, 0.9327], ["O", 0.8199, 0.8879, 0.2873], ["O", 0.5042, 0.4753, 0.7426], ["O", 0.2514, 0.4853, 0.4289], ["O", 0.0728, 0.7037, 0.6306], ["Ti", 0.267, 0.5393, 0.9573], ["O", 0.9856, 0.9048, 0.0962], ["O", 0.1882, 0.7102, 0.4526], ["O", 0.5775, 0.2598, 0.0628], ["O", 0.2665, 0.9335, 0.4213], ["Ti", 0.29, 0.0745, 0.0288], ["Ti", 0.5181, 0.1408, 0.9435], ["O", 0.0515, 0.8796, 0.3495], ["Ti", 0.6905, 0.6278, 0.0943], ["O", 0.8096, 0.1189, 0.715], ["O", 0.7881, 0.2723, 0.941], ["O", 0.5445, 0.4536, 0.502], ["Ti", 0.3922, 0.7031, 0.7246], ["Er", 0.1484, 0.2163, 0.2387], ["O", 0.3511, 0.2141, 0.9743], ["Er", 0.6875, 0.4494, 0.375], ["Ti", 0.3376, 0.7787, 0.4183], ["Ti", 0.9558, 0.9508, 0.2417], ["Ti", 0.6208, 0.0653, 0.4204], ["O", 0.1047, 0.1802, 0.5455], ["Ti", 0.0673, 0.8158, 0.4946], ["O", 0.9278, 0.5932, 0.7438], ["O", 0.2756, 0.1621, 0.3906], ["Ti", 0.2005, 0.2919, 0.938], ["Ti", 0.8033, 0.7371, 0.3301], ["Ti", 0.2202, 0.069, 0.52], ["O", 0.1737, 0.4233, 0.6491], ["Ti", 0.859, 0.2311, 0.3058], ["O", 0.1528, 0.1947, 0.0547], ["O", 0.3775, 0.2994, 0.608], ["O", 0.8136, 0.288, 0.4437], ["O", 0.6894, 0.3342, 0.687], ["O", 0.7277, 0.1235, 0.2992], ["O", 0.828, 0.4881, 0.0869], ["O", 0.1165, 0.945, 0.5885], ["O", 0.2153, 0.0129, 0.8973], ["O", 0.3012, 0.8325, 0.7525], ["O", 0.4269, 0.7644, 0.5474], ["O", 0.5517, 0.7092, 0.7327], ["O", 0.5525, 0.9651, 0.6794], ["O", 0.438, 0.8538, 0.3104], ["O", 0.0914, 0.558, 0.2253], ["Ti", 0.7202, 0.3629, 0.0386], ["O", 0.8124, 0.6978, 0.1713], ["O", 0.5445, 0.3134, 0.3181], ["O", 0.1268, 0.2398, 0.8017], ["O", 0.8103, 0.9265, 0.8699], ["O", 0.4601, 0.0508, 0.4701], ["O", 0.2693, 0.0475, 0.1921], ["O", 0.5657, 0.7374, 0.1263], ["O", 0.4399, 0.0189, 0.0069], ["O", 0.684, 0.6932, 0.9395], ["O", 0.7476, 0.3174, 0.2077], ["O", 0.1702, 0.6438, 0.8794], ["O", 0.9814, 0.3398, 0.2543], ["O", 0.1514, 0.4326, 0.9955], ["O", 0.2745, 0.3665, 0.2469], ["Ti", 0.57, 0.584, 0.8664], ["Ti", 0.7858, 0.2356, 0.6152], ["O", 0.3066, 0.0599, 0.6567], ["O", 0.7868, 0.7539, 0.6707], ["O", 0.9777, 0.1131, 0.2769], ["O", 0.5035, 0.1725, 0.7877], ["Ti", 0.202, 0.9523, 0.7521], ["O", 0.5117, 0.0843, 0.2616], ["Ti", 0.2497, 0.5242, 0.2484], ["Ti", 0.9411, 0.4934, 0.2152], ["Ti", 0.525, 0.6938, 0.265], ["Er", 0.3862, 0.3379, 0.4227], ["O", 0.6115, 0.4902, 0.9925], ["O", 0.7578, 0.5379, 0.5471], ["O", 0.9521, 0.0774, 0.9356], ["O", 0.3149, 0.4055, 0.8601], ["Ti", 0.0495, 0.7052, 0.7969], ["O", 0.374, 0.6414, 0.3174], ["O", 0.7096, 0.5512, 0.7777], ["Ti", 0.3479, 0.4192, 0.7046], ["Ti", 0.901, 0.6137, 0.5814], ["O", 0.4064, 0.6296, 0.8764]]}, "run_times": ["r²SCAN and HSE06 on the channel's crystal in our DFT code (8 atoms): 26 s on 16 vCPUs (Intel Xeon).", "melt and quench of the insulator on the channel with PET-MAD, 10 runs (219 atoms): 946 to 1,199 s each on 16 vCPUs (AMD EPYC).", "r²SCAN relaxation of the stack in our DFT code, 10 runs (219 atoms): 177 to 319 s each on 16 vCPUs (AMD EPYC, Intel Xeon).", "melt, quench and vibrations of the glass with PET-MAD, on its energy's gradient, 6 runs (106 atoms): 4,370 to 4,742 s each on 4 vCPUs (AMD EPYC).", "r²SCAN relaxation of the glass in our DFT code, 6 runs (106 atoms): 229 to 633 s each on 16 vCPUs (AMD EPYC, Intel Xeon).", "levels of the glass in our DFT code, once with HSE06 and twice with dielectric-dependent PBE0, 6 runs (106 atoms): 311 to 690 s each on 16 vCPUs (AMD EPYC, Intel Xeon)."]}